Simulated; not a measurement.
{"formula": "LaAl4", "space_group": "I4/mmm", "property": "surface energy and work function", "of": {"face": "(1 0 1)", "termination": "half a plane of La, with Al at 1.02 Å beneath it as cut"}, "method": {"name": "r²SCAN on a slab", "program": "dft", "known_error": "In our r²SCAN tests, work functions were 0.2 eV too low on average and up to 0.7 (37 faces of 16 crystals), and five elements' mean surface energies within 21% of measurement; compounds' are untested."}, "notes": ["The surface stress is rough: in our test on one face of a metal, it went from 0.8 to 1.9 N/m with the mesh and the thickness.", "The cut leaves half of one plane on each side, and a face that ends in a whole plane can have very different values.", "The cut breaks 30.6 La–Al (3.34 to 3.54 Å) and 15.3 Al–Al (2.65 to 3.09 Å) bonds per nm², for the two new faces together.", "The slab is bare and stoichiometric. A learned potential (PET-OMat) chose its cut and starting positions, from which r²SCAN relaxed it. A reconstruction may have been missed, and no other thickness was tried."], "values": {"surface_energy_J_per_m2": 0.99, "work_function_eV": 3.21, "tensile_surface_stress_averaged_over_directions_N_per_m": 0.8, "outer_atoms_move_out_from_slab_middle_A": {"La": -0.4}}, "structure": {"cell": {"a": 4.366, "c": 11.133}, "sites": [["La", "2a", 0, 0, 0], ["Al", "4d", 0, 0.5, 0.25], ["Al", "4e", 0, 0, 0.3846]], "relaxed_in": "r²SCAN", "starting_structure": "a calculated one from the Materials Project", "slab": {"atoms": 40, "thickness_A": 16.3, "surface_cell": {"a": 4.37, "b": 11.96, "gamma": 90.0}}}, "ground_state": {"method": "r²SCAN", "program": "dft", "energy_above_hull_meV_per_atom": 5, "magnetic_order": "none"}, "notes_on_the_results": {"notes": ["Another cut of this face gives 1.06 J/m², as the mean of its two sides."]}, "run_times": {"this_property": ["The learned potential PET-OMat, first guess at the structure, which DFT may not use (5 atoms): 15 s on 4 vCPUs (Intel Xeon).", "The learned potential PET-OMat, screening and relaxations of candidate slabs, 3 runs (at most 112 atoms): from 22 s (1 face) to 1.9 min (12 faces) on 16 vCPUs, summing to 3.3 min.", "r²SCAN relaxation in a fixed cell, 4 runs (cell with vacuum): from 31 s (30 atoms, 45 k-points, 4 steps) to 1.9 min (40 atoms, 36 k-points, 5 steps) on 16 vCPUs (Intel Xeon), summing to 3.9 min.", "r²SCAN single point, 6 runs: from 14 s (10 atoms, 1,040 k-points) to 2.0 min (40 atoms, 65 k-points, cell with vacuum) on 16 vCPUs, summing to 4.0 min.", "r²SCAN single point, 2 runs (5 atoms): 31 s (2,704 k-points) and 39 s (2,025 k-points) on 4 vCPUs (AMD EPYC).", "Together these used 3.1 vCPU-hours.", "These runs were for 4 cuts of its faces together."]}}